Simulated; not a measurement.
{"formula": "NaSi3BO8", "space_group": "P-1", "property": "relaxed structure and ground state", "method": {"name": "vdW-DF2", "program": "VASP 6.6.1", "in_general": "The crystal is relaxed with density functional theory in VASP, a plane-wave PAW code, using vdW-DF2, a nonlocal van der Waals functional, with spin. DFT starts from a learned potential's guess (PET-MAD or PET-OMat) where that lies near the starting structure, and from the starting structure too where the guess goes far. A few collinear magnetic orders are tried wherever a moment survives, and the relaxation keeps the starting symmetry unless such an order lowers it. All this is at 0 K, for perfectly ordered crystals, without zero-point energy, spin–orbit coupling or a Hubbard U. VASP gives the energies, forces and stresses, and our own optimiser moves the atoms and the cell, with the stress corrected for the finite cutoff."}, "structure": {"cell": {"a": 6.914, "b": 7.298, "c": 7.544, "alpha": 115.65, "beta": 100.67, "gamma": 106.83}, "sites": [["Na", "2i", 0.1311, 0.2631, 0.2484], ["Si", "2i", 0.2098, 0.8174, 0.1959], ["Si", "2i", 0.3204, 0.8024, 0.599], ["Si", "2i", 0.3547, 0.5481, 0.818], ["B", "2i", 0.2221, 0.1735, 0.8513], ["O", "2i", 0.0037, 0.1422, 0.8719], ["O", "2i", 0.2054, 0.7078, 0.3468], ["O", "2i", 0.2122, 0.9424, 0.7468], ["O", "2i", 0.2343, 0.6533, 0.9796], ["O", "2i", 0.2728, 0.2814, 0.7309], ["O", "2i", 0.2755, 0.57, 0.6073], ["O", "2i", 0.3823, 0.3099, 0.0741], ["O", "2i", 0.4168, 0.0641, 0.3268]], "relaxed_in": "vdW-DF2", "starting_structure": "a measured one from the Crystallography Open Database", "before_relaxation": {"space_group": "P-1", "cell": {"a": 6.808, "b": 7.206, "c": 7.439, "alpha": 115.3, "beta": 100.71, "gamma": 106.94}, "sites": [["Na", "2i", 0.133, 0.2657, 0.2507], ["Si", "2i", 0.2097, 0.8155, 0.1962], ["Si", "2i", 0.3203, 0.8046, 0.601], ["Si", "2i", 0.3544, 0.5492, 0.8202], ["B", "2i", 0.2215, 0.1737, 0.8505], ["O", "2i", 0.0037, 0.144, 0.8714], ["O", "2i", 0.206, 0.7088, 0.3492], ["O", "2i", 0.2116, 0.9438, 0.746], ["O", "2i", 0.2336, 0.651, 0.9812], ["O", "2i", 0.2733, 0.2833, 0.7303], ["O", "2i", 0.2757, 0.5744, 0.6118], ["O", "2i", 0.3829, 0.309, 0.0718], ["O", "2i", 0.4171, 0.0601, 0.3241]]}}, "values": {"volume_Å3_per_atom": 11.79, "density_g_per_cm3": 2.67, "formation_energy_eV_per_atom": -2.792, "band_gap_eV": 4.98, "least_direct_gap_eV": 5.08, "magnetic_order": "none"}, "measured": ["Measured at an unlisted temperature: a = 6.808 Å, b = 7.206 Å, c = 7.439 Å, α = 115.30°, β = 100.71° and γ = 106.94° (Fleet, American Mineralogist 77, 76, 1992; COD 9001401). The relaxed volume is 4.0% larger. In the measured cell, the relaxed fractional coordinates put every atom within 0.04 Å of its measured place."], "notes_on_the_results": {"notes": ["Relaxed NaSi₃BO₈: space group P-1, 26 atoms in the primitive cell, 11.79 Å³ per atom, 2.67 g/cm³", "Neighbours: Na has 7 O (5 at 2.40 to 2.49 and 2 at 2.86 to 2.89 Å) [1 more O at 3.15 Å]. Si1, Si2 and Si3 have 4 O at 1.62 to 1.67 Å [SiO₄ tetrahedron, angles 103 to 115°]. B has 4 O (1 at 1.46, 1 at 1.49 and 2 at 1.51 Å). O1 has 1 B at 1.51 Å, 1 Si at 1.62 Å (B–O–Si 143°) and 2 Na at 2.47 and 2.49 Å. O2 and O8 have 2 Si at 1.64 to 1.65 Å (136 to 145° apart) and 1 Na at 2.86 to 2.89 Å. O3 and O7 have 1 B at 1.49 to 1.51 Å, 1 Si at 1.62 to 1.63 Å (B–O–Si 134 to 139°) and 1 Na at 2.40 to 2.43 Å. O4 has 2 Si at 1.63 and 1.64 Å (158° apart). O5 has 1 B at 1.46 Å and 1 Si at 1.63 Å (B–O–Si 126°). O6 has 2 Si at 1.66 and 1.67 Å (128° apart) and 1 Na at 2.41 Å. The shortest Si–Si distance is 3.00 Å, Na–B 3.01 Å, Na–Si 3.30 Å and Na–Na 3.62 Å.", "Formation energy: −2.792 eV per atom, from bcc Na (space group Im-3m), Si (space group Fd-3m), α-rhombohedral B (space group R-3m) and O₂ molecules.", "Magnetism: no moments survive from a start with parallel spins.", "Band gap (vdW-DF2): 4.98 eV, indirect, from the zone-boundary point k = (0.5, −0.5, 0) to Γ. The least direct gap is 5.08 eV, at Γ. Here k is in the reciprocal axes of the conventional cell."]}, "run_times": {"this_calculation": ["The learned potential PET-MAD, first guess at the structure, which DFT may not use (26 atoms): 19 s on 4 vCPUs (Intel Xeon).", "VASP, vdW-DF2 single point, 2 runs (26 atoms): 89 s (3×3×3 k-mesh, spin-polarised, light settings) and 2.1 min (64 k-points) on 32 vCPUs (AMD EPYC).", "The learned potential PET-OMat, finite-difference Hessian to precondition DFT's relaxation (26 atoms): 17 s on 4 vCPUs (AMD EPYC).", "VASP, vdW-DF2 relaxation (26 atoms, 3×3×3 k-mesh, 4 steps): 5.0 min on 32 vCPUs (AMD EPYC).", "VASP, vdW-DF2 single point with band energies (26 atoms, 36 k-points, bands at 183 k-points): 5.2 min on 32 vCPUs (AMD EPYC).", "Together these used 7.4 vCPU-hours."]}}